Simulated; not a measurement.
{"formula": "PaMnFeP2", "space_group": "I-4m2", "property": "Bader charges", "method": {"name": "r²SCAN, with Bader's analysis of the density", "program": "our DFT code", "known_error": "In our tests on over 100 crystals, our DFT code's and VASP's mean charges of an element differed by 0.01 e in the median, and by about 0.3 e at most, in perchlorates, where our DFT code's match a calculation with all the electrons."}, "notes": ["A Bader charge is not an oxidation state: in a salt it's usually smaller, and in an alloy it also counts how the atoms share the space.", "Our own script averages the atoms' charges, and gives any maximum of the density on a bond between two like atoms of a non-metal or metalloid to those atoms.", "Electrons between the atoms, as in an electride, count as an atom's unless the density has a maximum there.", "The values leave out spin–orbit coupling.", "The remaining notes are on the crystal's structure and ground state.", "Few compounds of Pa have been made, so a missing competing phase is likelier than usual.", "r²SCAN puts the magnetic metals Cr, Fe and Co too low in energy beside many of their compounds, so one that has been made can seem unstable, most of all where that element is among its competing phases.", "DFT can miss strong correlation in the 5f bands of protactinium, so the real states at the Fermi level may be quite different."], "structure": {"cell": {"a": 3.877, "c": 9.3}, "sites": [["Pa", "2a", 0, 0, 0], ["Mn", "2c", 0, 0.5, 0.25], ["Fe", "2d", 0, 0.5, 0.75], ["P", "4e", 0, 0, 0.3642]], "relaxed_in": "r²SCAN", "starting_structure": "a calculated one from the Alexandria database"}, "values": {"mean_charges_e": {"Pa": 1.71, "Mn": 0.22, "Fe": -0.02, "P": -0.95}, "mean_basin_volumes_Å3": {"Pa": 18.8, "Mn": 10.4, "Fe": 10.7, "P": 15.0}}, "ground_state": {"method": "r²SCAN", "program": "our DFT code", "energy_above_hull_meV_per_atom": 81, "magnetic_order": "none"}, "run_times": {"this_property": ["Our DFT code, r²SCAN single point with Bader charges (5 atoms, 1,600 k-points): 91 s on 4 vCPUs (Intel Xeon)."]}}